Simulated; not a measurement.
{"material": "Zr(0001) on KBr(001) (rock salt structure)", "family": "metal films on oxides and halides", "design": {"metal": "Zr(0001)", "substrate": "KBr(001)"}, "interface": "Zr(0001) on KBr(001) (rock salt structure)", "metal_structure": "hcp", "model": "A clean film on a clean face, at 0 K. It is strained to a common cell with at least six of its atoms to a layer, and never to a smaller one or a multiple of that, even where the two lattices match, so it usually meets the face at many different sites. The work of adhesion is the work to part them, or twice the metal's surface energy if that is less. The contact angle follows from it by the Young–Dupré equation.", "method": "r²SCAN+rVV10 with PAW, in the DFT code. The learned potential PET-MAD searched for the face's reconstruction and the film's placing, and DFT relaxed the lowest that it found, with the ceramic's lower half held and the film's outer layers rigid. There is no dipole correction. Each material's crystal, the ceramic's surface energy and the metal's were calculated once beforehand, and aren't among this design's timed runs. The crystals are from the DFT code, and a surface energy whose method isn't given above is from the DFT code.", "check_against_measurements": {"summary": "The work of adhesion was compared with published wetting, mostly read at second hand (Harding 1970, Ogino 1973, Li 1992, Gladkikh 2015, and others). Nearly all is of liquid drops, whose works were divided by 0.78, the median ratio of the liquids' measured tensions to the calculated surface energies. On 46 pairs, changes were 0.73 J/m² off, against 0.84 for predicting none, but changes of substrate alone were no better than predicting none, and Fe, Co and Ni on silica came out about 1 J/m² too low. So the least change is supported only for a change of metal. A single contact angle, fitted to all pairs, does better, at 0.60. Pairs that reacted in the laboratory were left out, though some are allowed here, such as Ti on MgO. The angle was not scored, and the height and the barrier are unchecked. Three pairs that were found later, on Y₂O₃ and BaTiO₃, were missed by 0.4 to 0.6 J/m², and leave those figures nearly as they are. Only 16 of the listed crystals were compared, so the rest are unchecked, as are films of Sb, Bi and compounds.", "properties": {"work of adhesion": {"bar": "missed, with an error in a change of 0.73 J/m² where at most 0.45 was allowed, and 73% of signs right where 80% were needed", "least_change_taken_as_resolved": "0.8 J/m²"}}, "failed": {"a work of adhesion's change between two substrates": "an error in a change of 0.68 J/m², against a bar of 0.45 and 0.60 for predicting no change"}}, "work_of_adhesion_J_per_m2": 0.53, "work_to_part_J_per_m2": 0.53, "work_to_part_before_sides_relax_J_per_m2": 0.71, "work_to_part_by_PET_MAD_J_per_m2": 0.4, "given_back_as_sides_relax_J_per_m2": {"film": 0.12, "ceramic": 0.06}, "contact_angle_degrees": 137, "metal_surface_energy_J_per_m2": 1.95, "ceramic_surface_energy_mean_of_both_faces_J_per_m2": 0.19, "first_layer_above_highest_ceramic_atom_angstrom": 3.12, "first_layer_to_nearest_ceramic_atom": {"Zr–Br": {"least_angstrom": 2.9, "mean_angstrom": 3.72, "film_atoms": 12, "film_atoms_near_the_least": 5, "near_means_within_angstrom": 0.35}, "Zr–K": {"least_angstrom": 3.61, "mean_angstrom": 3.9, "film_atoms": 12, "film_atoms_near_the_least": 6, "near_means_within_angstrom": 0.35}}, "in_the_top_angstrom_of_a_cell_of_the_bare_face": "1 Br and 1 K", "area_angstrom2": 106.8, "film_principal_strains": [0.0108, -0.0274], "angle_as_laid_between_film_shortest_in_plane_bond_and_face_shortest_repeat_degrees": 14.0, "k_mesh": [4, 2, 1], "electron_barrier_with_HSE06_edges_eV": 1.19, "ceramic_HSE06_gap_on_its_mesh_eV": 5.69, "barrier_range_over_the_middle_atoms_eV": 0.09, "barrier_definition": "The bulk's HSE06 conduction edge, lined up on the electrostatic potential at the slab's middle atoms, less the slab's r²SCAN+rVV10 Fermi level. The range is the span of those atoms' line-ups. That span is between single sites of a thin, relaxed slab, and isn't the mean's error. In 173 test designs the innermost atoms alone moved the mean by at most about 0.25 eV.", "crystals": ["KBr is indexed in Fm-3m, with a = 6.537 Å, as DFT relaxed it. It started from the Crystallography Open Database's entry 9008650, which PET-MAD relaxed first."], "structure_relaxed_by_PET_MAD": {"cell_angstrom": [[4.622, 4.622, 0.0], [-13.866, 9.244, 0.0], [0.0, 0.0, 28.761]], "elements": ["Br", "Br", "Br", "Br", "Br", "K", "K", "K", "K", "K", "Br", "Br", "Br", "Br", "Br", "K", "K", "K", "K", "K", "Br", "Br", "Br", "Br", "Br", "K", "K", "K", "K", "K", "Zr", "Zr", "Zr", "Zr", "Zr", "Zr", "Zr", "Zr", "Zr", "Zr", "Zr", "Zr", "Zr", "Zr", "Zr", "Zr", "Zr", "Zr", "Zr", "Zr", "Zr", "Zr", "Zr", "Zr", "Zr", "Zr", "Zr", "Zr", "Zr", "Zr", "Zr", "Zr", "Zr", "Zr", "Zr", "Zr", "Zr", "Zr", "Zr", "Zr", "Zr", "Zr", "Zr", "Zr", "Zr", "Zr", "Zr", "Zr"], "positions_angstrom": [[-6.933, 11.551, 5.5], [-2.311, 6.929, 5.5], [-6.933, 6.929, 5.5], [-11.555, 11.551, 5.5], [-2.311, 2.307, 5.5], [-9.242, 9.239, 5.517], [-4.62, 4.617, 5.517], [-4.62, 9.239, 5.517], [-9.242, 13.861, 5.517], [0.002, 4.617, 5.517], [-9.244, 9.244, 8.8], [-4.622, 4.622, 8.8], [-4.622, 9.244, 8.8], [0.0, 0.0, 8.8], [0.0, 4.622, 8.8], [-6.933, 11.555, 8.8], [-2.311, 6.933, 8.8], [-6.933, 6.933, 8.8], [2.311, 2.311, 8.8], [-2.311, 2.311, 8.8], [-6.619, 11.845, 12.195], [-2.101, 7.326, 12.241], [-7.117, 6.828, 12.127], [2.332, 2.071, 12.213], [-2.648, 2.365, 12.244], [-8.909, 9.483, 11.993], [-4.46, 5.019, 12.004], [-4.79, 9.152, 12.085], [-14.015, 9.213, 12.123], [-0.122, 4.489, 12.152], [-2.032, 8.097, 15.112], [-10.487, 18.935, 15.74], [-4.973, 8.954, 15.75], [0.25, 10.353, 15.701], [-12.693, 16.608, 15.136], [-8.769, 12.773, 15.717], [-3.571, 14.2, 15.697], [-2.766, 11.249, 15.065], [-12.043, 13.545, 15.677], [-6.653, 15.166, 15.113], [-5.941, 12.002, 15.083], [-9.645, 15.934, 15.683], [-1.572, 9.836, 17.963], [-14.459, 16.153, 17.96], [-4.46, 10.797, 17.987], [-3.641, 7.503, 18.08], [-12.211, 18.294, 18.101], [-8.32, 14.549, 18.082], [-7.506, 11.351, 18.079], [-2.147, 12.876, 18.075], [-11.433, 15.302, 18.039], [-10.629, 12.152, 18.022], [-5.393, 13.71, 17.976], [-9.093, 17.628, 18.178], [-1.964, 8.132, 20.692], [-10.438, 18.916, 20.692], [-5.045, 8.902, 20.692], [0.347, 10.443, 20.692], [-12.748, 16.606, 20.692], [-8.897, 12.754, 20.692], [-3.504, 14.294, 20.692], [-2.734, 11.213, 20.692], [-11.978, 13.524, 20.692], [-6.586, 15.065, 20.692], [-5.815, 11.983, 20.692], [-9.667, 15.835, 20.692], [-1.45, 9.929, 23.261], [-14.546, 16.092, 23.261], [-4.532, 10.7, 23.261], [-3.761, 7.618, 23.261], [-12.235, 18.403, 23.261], [-8.383, 14.551, 23.261], [-7.613, 11.47, 23.261], [-2.22, 13.01, 23.261], [-11.465, 15.322, 23.261], [-10.694, 12.24, 23.261], [-5.302, 13.781, 23.261], [-9.154, 17.633, 23.261]]}, "structure_relaxed_by_DFT": {"cell_angstrom": [[4.622, 4.622, 0.0], [-13.866, 9.244, 0.0], [0.0, 0.0, 28.761]], "elements": ["Br", "Br", "Br", "Br", "Br", "K", "K", "K", "K", "K", "Br", "Br", "Br", "Br", "Br", "K", "K", "K", "K", "K", "Br", "Br", "Br", "Br", "Br", "K", "K", "K", "K", "K", "Zr", "Zr", "Zr", "Zr", "Zr", "Zr", "Zr", "Zr", "Zr", "Zr", "Zr", "Zr", "Zr", "Zr", "Zr", "Zr", "Zr", "Zr", "Zr", "Zr", "Zr", "Zr", "Zr", "Zr", "Zr", "Zr", "Zr", "Zr", "Zr", "Zr", "Zr", "Zr", "Zr", "Zr", "Zr", "Zr", "Zr", "Zr", "Zr", "Zr", "Zr", "Zr", "Zr", "Zr", "Zr", "Zr", "Zr", "Zr"], "positions_angstrom": [[-6.933, 11.551, 5.5], [-2.311, 6.929, 5.5], [-6.933, 6.929, 5.5], [-11.555, 11.551, 5.5], [-2.311, 2.307, 5.5], [-9.242, 9.239, 5.517], [-4.62, 4.617, 5.517], [-4.62, 9.239, 5.517], [-9.242, 13.861, 5.517], [0.002, 4.617, 5.517], [-9.244, 9.244, 8.8], [-4.622, 4.622, 8.8], [-4.622, 9.244, 8.8], [0.0, 0.0, 8.8], [0.0, 4.622, 8.8], [-6.933, 11.555, 8.8], [-2.311, 6.933, 8.8], [-6.933, 6.933, 8.8], [2.311, 2.311, 8.8], [-2.311, 2.311, 8.8], [-6.573, 11.797, 12.13], [-2.047, 7.304, 12.152], [-7.043, 6.802, 12.085], [2.36, 2.082, 12.172], [-2.494, 2.297, 12.234], [-8.872, 9.446, 11.983], [-4.376, 4.964, 11.995], [-4.722, 9.136, 12.03], [-13.937, 9.152, 12.056], [-0.084, 4.537, 12.079], [-1.99, 8.036, 15.038], [-10.51, 18.952, 15.618], [-5.054, 8.892, 15.617], [0.241, 10.355, 15.59], [-12.726, 16.534, 15.125], [-8.85, 12.727, 15.61], [-3.613, 14.155, 15.592], [-2.691, 11.241, 14.966], [-12.049, 13.434, 15.503], [-6.658, 15.064, 15.023], [-5.954, 11.891, 15.012], [-9.655, 15.871, 15.504], [-1.576, 9.748, 17.827], [-14.421, 16.115, 17.831], [-4.436, 10.738, 17.814], [-3.562, 7.448, 17.87], [-12.203, 18.168, 17.906], [-8.298, 14.516, 17.9], [-7.436, 11.257, 17.876], [-2.145, 12.724, 17.88], [-11.438, 15.173, 17.837], [-10.641, 11.993, 17.835], [-5.43, 13.595, 17.826], [-9.116, 17.539, 17.997], [-2.042, 8.139, 20.536], [-10.516, 18.923, 20.536], [-5.123, 8.909, 20.536], [0.269, 10.45, 20.536], [-12.827, 16.612, 20.536], [-8.975, 12.761, 20.536], [-3.583, 14.301, 20.536], [-2.812, 11.22, 20.536], [-12.056, 13.531, 20.536], [-6.664, 15.072, 20.536], [-5.894, 11.99, 20.536], [-9.745, 15.842, 20.536], [-1.528, 9.936, 23.105], [-14.624, 16.099, 23.105], [-4.61, 10.706, 23.105], [-3.84, 7.625, 23.105], [-12.313, 18.41, 23.105], [-8.462, 14.558, 23.105], [-7.691, 11.477, 23.105], [-2.299, 13.017, 23.105], [-11.543, 15.328, 23.105], [-10.773, 12.247, 23.105], [-5.38, 13.788, 23.105], [-9.232, 17.64, 23.105]]}, "notes_on_the_results": {"warnings": ["The ceramic itself would cleave for less than the work of adhesion, at 0.37 J/m²."]}, "run_times": ["search of a film's placings with PET-MAD (78 atoms): 48 s on 16 vCPUs (AMD EPYC).", "r²SCAN+rVV10 relaxation of a slab, 5 runs (30 to 78 atoms): 20 to 434 s each on 16 vCPUs (AMD EPYC, Intel Xeon).", "r²SCAN+rVV10 relaxation of a joined cell (78 atoms): 218 s on 16 vCPUs (AMD EPYC).", "r²SCAN+rVV10 relaxation of a bare slab, 2 runs (30 atoms): 17 to 28 s each on 16 vCPUs (AMD EPYC).", "r²SCAN+rVV10 relaxation of a bare film in the DFT code, 2 runs (48 atoms): 47 to 210 s each on 16 vCPUs (AMD EPYC).", "r²SCAN+rVV10 single point of a crystal (2 atoms): 4 s on 16 vCPUs (AMD EPYC).", "HSE06 single point of a crystal (2 atoms): 8 s on 16 vCPUs (AMD EPYC).", "r²SCAN+rVV10 single point of a joined cell (78 atoms): 64 s on 16 vCPUs (Intel Xeon)."]}